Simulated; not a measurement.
{"formula": "CaGa2Sb2O7", "space_group": "R32", "property": "lattice thermal conductivity", "of": {"temperature_K": 300}, "method": {"name": "the phonons' Boltzmann equation with three-phonon, four-phonon and isotope scattering, and wave-like tunnelling between branches, on forces from r²SCAN", "program": "The DFT code, phono3py 4.13 and FourPhonon 1.3, with our own scripts for the force constants", "known_error": "In our tests near 300 K, some in PBEsol, crystals that were too anharmonic for this method or had imaginary modes came out at 0.3 to 4 times the measured value."}, "notes": ["The crystal is taken as perfectly ordered, and any mixing of its elements on one kind of site, as in a solid solution, would usually lower the conductivity, and greatly if their masses differ widely.", "An element's sites are numbered in the order in which the structure lists them.", "Wavevectors q are in the reciprocal axes of the conventional cell.", "The values leave out spin–orbit coupling.", "The remaining notes are on the crystal's structure and ground state.", "The gap in r²SCAN is typically 20 to 30% too narrow, by our tests."], "caution": "Some of these results are doubtful; see the notes after them.", "structure": {"cell": {"a": 5.334, "c": 23.166}, "sites": [["Ca", "3a", 0, 0, 0], ["Ga", "6c", 0, 0, 0.4221], ["Sb", "6c", 0, 0, 0.2237], ["O", "3b", 0, 0, 0.5], ["O", "18f", 0.0115, 0.6446, 0.9361]], "relaxed_in": "r²SCAN", "starting_structure": "a calculated one, made by putting other elements into a structure from the Materials Project or the Crystallography Open Database and relaxing it with the learned potential PET-OMat"}, "values": {"conductivity_W_per_m_K": null}, "ground_state": {"method": "r²SCAN", "program": "dft", "energy_above_hull_meV_per_atom": 56, "magnetic_order": "none"}, "notes_on_the_results": {"notes": ["The conductivity isn't settled, since at 300 K the calculated widths of its phonons are on average 17.4% of their frequencies, counting none as over 100%, and we trust this perturbation theory only up to 8%. Without four-phonon scattering, whose calculated rates are unsure once they are so high, the mean width would be 4.4%. The fitted force constants give no imaginary phonon.", "The solution itself came to 0.71 W/(m K), as a mean over directions. That and the figures below may be far off, and count as no values. In our tests, crystals that were too anharmonic mostly came out at 0.4 to 0.9 times their measured conductivities, but CuI at 4 times. The force constants were fitted to the forces in 118 randomly displaced supercells, with Born charges found by perturbation theory with r²SCAN.", "By direction, the solution came to 0.70 W/(m K) in the plane of a and b, and 0.71 along c.", "The heat capacity is 2.03 MJ/(m³ K). In displacements as large as classical thermal motion's, the cubic forces are 17% of the harmonic ones. The strongest bonds set that figure, which says little of a loosely held atom. Over all the modes, most of which carry little heat, the phonons' widths are on average 17.4% of their frequencies, and would be 4.4% without four-phonon scattering. Four-phonon collisions make 51% of the scattering of those that carry the heat.", "Half of the heat is carried by phonons below 84 cm⁻¹, and nine tenths below 642, in a spectrum that reaches 894 and whose widest gap runs from 307 to 515. Half is carried by free paths of over 0.88 nm, in modes that hold 3.9% of the heat capacity. Half is carried by phonons that are faster than 1.9 km/s, and half by those that live longer than 0.53 ps. These medians follow whichever modes still carry the heat, so more scattering can raise them.", "By frequency, in steps of 100 cm⁻¹ from zero, the shares of the heat are 54, 13, 14, 0, 0, 4 and 13%. By branch, counted from the lowest at each wavevector, the first 6 carry 10, 23, 8, 3, 6 and 4%, and the other 30 together 46%.", "These are the 8 modes with the largest shares of the heat on this mesh of 729 wavevectors, each with its number of equivalent wavevectors, its frequency, speed and lifetime, and their joint share: branch 2 at q = (1/9, 0, 0), ×6, 18 cm⁻¹, 2.5 km/s, 7.9 ps, 6.4%; branch 2 at q = (0, 1/9, 1/3), ×6, 24 cm⁻¹, 3.1 km/s, 3.2 ps, 3.5%; branch 1 at q = (0, 0, 1/3), ×2, 6 cm⁻¹, 1.9 km/s, 36 ps, 3.1%; branch 2 at q = (1/9, 1/9, 1/3), ×12, 33 cm⁻¹, 2.2 km/s, 2.8 ps, 2.3%; branch 2 at q = (1/9, 0, 1/3), ×6, 24 cm⁻¹, 2.8 km/s, 2.6 ps, 2.2%; branch 3 at q = (0, 1/9, 1/3), ×6, 40 cm⁻¹, 4.3 km/s, 0.77 ps, 1.5%; branch 3 at q = (0, 0, 1/3), ×2, 22 cm⁻¹, 4.5 km/s, 2.5 ps, 1.2%; branch 2 at q = (1/9, 1/9, 0), ×6, 30 cm⁻¹, 2.2 km/s, 2.7 ps, 1.2%. The modes nearest Γ also stand for the longer waves that the mesh misses, so their shares, and those of the lowest frequencies, depend on the mesh. The four-phonon rates are sampled at random, so the lifetime and share of a mode that is scattered mostly that way can be far off.", "It would be 125% higher without four-phonon scattering, the same with one isotope of each element, and the same by relaxation times, which treat every collision as resisting the flow. The rise without four-phonon scattering is more than those collisions' share suggests, partly since it rests on modes with little other scattering, which are sampled coarsely. Tunnelling between modes gives 60% of it, or 0.43 W/(m K), which is left out of the shares of the heat above. Our own correction for the longest sound waves, which phono3py's mesh samples poorly, gives 3% of the conductivity. In grains of 100 nm, whose walls scatter every phonon, it is 0.69 W/(m K), or 97% as much. That includes 0.43 W/(m K) of tunnelling, which was calculated again with the walls' scattering added to the modes' widths. Of the heat in those grains, tunnelling aside, half is carried below 90 cm⁻¹ and nine tenths below 642, and the lowest three branches carry 38%. Tunnelling isn't calculated again for the mean values without four-phonon scattering and with one isotope of each element, but is held at 0.43 W/(m K).", "By the fitted force constants, the lowest optical mode at Γ is 40 cm⁻¹, moving the atoms mostly perpendicular to c, with 52% of its kinetic energy on O (33% on O2 and 19% on O1), 29% on Sb and 19% on Ga; and the lowest mode of the waves that double the cell, at q = (0, 0, 3/2), is 27 cm⁻¹, moving the atoms mostly perpendicular to c, with 55% of its kinetic energy on Sb, 21% on O (21% on O2) and 19% on Ga. Under 40 cm⁻¹ the fit can be off by tens of cm⁻¹, and can hide a weak instability. A mode can be low because its atoms are heavy, so these shares needn't show which atom is held most loosely.", "At 300 K its phonons are strongly damped. Heat then also shifts their frequencies, which is left out, and can change the value by a third or more.", "A separate calculation of its harmonic spectrum, by frozen waves, found no imaginary mode at its own wavevectors."]}, "run_times": {"this_property": ["Drawing of randomly displaced supercells: 2 s on 4 vCPUs (Intel Xeon).", "r²SCAN single point, 56 runs: from 11 s (36 atoms, 6 k-points) to 44 s (60 atoms, 4 k-points) on 4 vCPUs, summing to 19 min.", "r²SCAN single point, 66 runs: from 6 s (60 atoms, 8 k-points) to 13 s (60 atoms, 6 k-points) on 16 vCPUs (AMD EPYC), summing to 9.3 min.", "r²SCAN DFPT permittivity and Born charges with their ground state (12 atoms, 49 k-points, further k-points of its own for the field's response): 11 s on 16 vCPUs (AMD EPYC).", "phono3py and FourPhonon, phonon Boltzmann transport with three-phonon scattering and randomly sampled four-phonon processes, after a fit of force constants to given forces (12 atoms, 729 three-phonon q-points): 3.7 min on 16 vCPUs (AMD EPYC).", "Together these used 4.8 vCPU-hours."]}}